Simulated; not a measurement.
{"material": "I-42m Zr₃GeO₈(103) on Im-3m Fe(110)", "what": "A dielectric film's permittivity, and the inverse capacitance of its ideal interface, calculated in r²SCAN+rVV10", "check_against_measurements": "The interface capacitance from this method failed its check against measurements, so it is only an ideal, abrupt interface's and shouldn't be taken for a real device's. On six measured capacitors it did worse than guessing, being about 60 m²/F too low for two of amorphous Al₂O₃, for which sapphire stood in, and from 7 too low to 9 too high for the others. The permittivities were far better than guessing, but also missed the bars that were set beforehand: the static one through a few crystals with soft modes, and the electronic one narrowly.", "cell": {"method": "Both lattices are from r²SCAN+rVV10 in VASP, and the electrode is strained to fit the film. This is the pair's smallest fit, whose faces needn't be those that would grow. The learned potential PET-MAD, with D3's dispersion, relaxed 32 placings and chose the endings and how the two lie. The potential has no spin, so it held the electrode rigid, with stand-ins for any Fe or Co. r²SCAN+rVV10 in our DFT code then relaxed the stack to 0.01 eV/Å, within any symmetry that it nearly had, and with the electrode's last 3 Å held where that potential left it. In DFT the electrode started as a ferromagnet. It wasn't searched for unstable modes, and nothing tests whether the two would react.", "film": {"bulk_lattice_lengths_A": [5.009, 5.009, 10.454], "atoms": 96, "thickness_between_outer_atoms_A": 23.0, "plane_at_the_interface_before_relaxing": "2 O and 1 Ge"}, "electrode": {"bulk_lattice_lengths_A": [2.855, 2.855, 2.855], "atoms": 40, "thickness_between_outer_atoms_A": 8.2, "plane_at_the_interface_before_relaxing": "8 Fe", "strain_in_the_plane": "+4.6% and −4.9%"}, "shortest_distance_across": "1.96 Å, from the electrode's Fe to the film's O"}, "warnings": ["Some of these results are doubtful; see the notes after them."], "definitions": "The permittivity is along the film's normal. For a film of thickness t, 1/C per area is t/(ε ε₀) plus this one interface's inverse capacitance, and a capacitor's other interface adds its own. t counts from where the film would begin if all its atoms had the density of its middle, and each Å by which that plane is moved into the film adds 11.29/ε m²/F. A negative value only means that the film acts thinner than t. The added oxide thickness is the same quantity in Å of SiO₂. The electrode's imperfect screening is included. A small part of that, the Fermi level's rise within its bands, was worked out from its levels outside the program. Here t counts from 1.30 Å above the electrode's highest atom. Our DFT code's own output counts t from the input's dielectric_boundary, midway between the two sides, and lacks that small part, so it prints another value.", "with_relaxed_ions": {"method": "r²SCAN+rVV10, on 6×3 k-points with 0.15 eV of Gaussian smearing. A charged sheet over the film draws in 3×10¹² electrons per cm², and the values come from a straight line through the potential's change in the film. The ions relax in its field, at 0 K, with the film free along its normal and in shear but clamped in its plane. Constant forces cancel those that the first relaxation left.", "program": "Our DFT code (PAW, 500 eV)", "known_error": "The permittivity was a median of 4% from measurements at room temperature, on 39 crystals, but four of the five measured above 30 came out 18 to 110% too high. The inverse capacitance failed its check, and in trials on about 40 stacks a thicker film, a tighter relaxation or an electrode's finer k-mesh moved it by up to 0.8 m²/F, but for one that then fell into another structure.", "warnings": ["Some of these results are doubtful; see the notes after them."], "why_null": "The film is too thin or uneven for one permittivity, which varies by 4% in its middle.", "moment_of_the_cell_bohr_magnetons": 107.9, "errors_from_the_lines_bend_and_any_leak_alone": {"permittivity": 0.9, "inverse_capacitance_m2_per_F": 0.2}, "static_permittivity": null, "inverse_interface_capacitance_m2_per_F": 0.4, "added_oxide_thickness_A": 0.2, "notes_on_the_results": {"warnings": ["The gate stack's results may be inaccurate because the permittivity varies by 4.1% near the middle of the film. Use a thicker film of one material."]}}, "with_frozen_ions": {"method": "r²SCAN+rVV10, on 6×3 k-points with 0.15 eV of Gaussian smearing. A charged sheet over the film draws in 3×10¹² electrons per cm², and the values come from a straight line through the potential's change in the film. The ions are frozen.", "program": "Our DFT code (PAW, 500 eV)", "known_error": "The permittivity was 5% too high on average, against 36 measured crystals. This inverse capacitance wasn't compared with measurements. A k-mesh twice as fine moved it by up to 0.3 m²/F on ten electrodes. VASP repeated it within 0.5 on five of the six stacks that had a value in both codes.", "moment_of_the_cell_bohr_magnetons": 107.9, "errors_from_the_lines_bend_and_any_leak_alone": {"permittivity": 0.02, "inverse_capacitance_m2_per_F": 0.1}, "electronic_permittivity": 4.69, "inverse_interface_capacitance_m2_per_F": -0.7, "added_oxide_thickness_A": -0.2}, "bulk_crystal": {"method": "The dielectric response of the film's bulk crystal in r²SCAN+rVV10, along the film's normal, at 0 K and in a fixed cell", "program": "our DFT code", "known_error": "Against measurements, the electronic value was 5% too high on average (41 crystals). The static one was a median of 5% off (43), but up to 60% too high where a mode is soft, and over three times too high in rutile.", "pressure_at_this_lattice_GPa": -0.3, "static_permittivity": 19.2, "electronic_permittivity": 4.68}, "structure": {"about": "As relaxed above. The first 96 atoms are the film's.", "cell_in_the_plane_A": [[5.009, 0.0], [-2.504, 9.153]], "symbols": "O O Zr O Zr O Zr O O O Ge O O O Zr O Zr O Zr O O O Ge O O O Zr O Zr O Zr O O O Ge O O O Zr O Zr O Zr O O O Ge O O O Zr O Zr O Zr O O O Ge O O O Zr O Zr O Zr O O O Ge O O O Zr O Zr O Zr O O O Ge O O O Zr O Zr O Zr O O O Ge O Fe Fe Fe Fe Fe Fe Fe Fe Fe Fe Fe Fe Fe Fe Fe Fe Fe Fe Fe Fe Fe Fe Fe Fe Fe Fe Fe Fe Fe Fe Fe Fe Fe Fe Fe Fe Fe Fe Fe Fe", "positions_A": "1.37 8.87 38.32; 0.67 5.58 38.30; 0.11 7.41 37.78; 3.64 2.56 37.27; -0.14 4.15 37.08; -1.48 5.92 37.15; 4.76 0.73 36.84; 1.04 2.39 36.72; -1.14 8.57 36.60; 1.20 7.42 36.05; 2.45 6.15 35.81; 1.36 4.75 35.64; 3.90 4.13 35.23; 3.48 0.81 35.30; 2.46 2.60 35.30; -1.61 6.76 34.47; -0.10 8.32 34.44; 1.10 0.89 34.39; 0.06 4.65 33.63; 0.88 6.52 33.60; 1.58 3.34 33.52; 4.01 2.59 33.14; 0.03 1.16 33.00; 1.42 8.93 32.90; -1.02 8.18 32.50; 3.47 5.01 32.39; 2.48 6.79 32.33; 1.09 1.51 31.61; 2.53 3.21 31.60; 1.06 4.91 31.53; 0.00 8.84 30.85; 3.51 1.46 30.77; 1.52 7.49 30.66; -1.06 6.70 30.31; 0.00 5.29 30.15; 3.95 3.87 30.00; 1.54 3.08 29.65; -1.52 9.09 29.51; 0.02 1.74 29.43; 1.08 5.63 28.79; 2.51 7.34 28.73; 1.07 9.04 28.67; 2.51 3.79 28.01; 3.50 5.58 27.93; 4.03 2.44 27.79; 1.44 1.65 27.45; 0.00 9.39 27.29; -1.06 7.98 27.13; 1.53 7.19 26.80; 0.99 4.05 26.68; 0.01 5.84 26.58; 3.57 0.59 25.92; 0.00 2.29 25.87; 3.58 4.00 25.81; 2.51 7.88 25.14; 0.98 0.53 25.06; -0.98 6.52 24.93; 1.44 5.76 24.59; 2.50 4.34 24.44; 1.45 2.92 24.30; 4.04 2.14 23.93; 0.98 8.16 23.82; 2.51 0.80 23.74; 3.55 4.67 23.05; 0.00 6.40 22.99; -1.44 8.09 22.98; -0.01 2.83 22.26; 0.98 4.63 22.25; 1.57 1.53 22.07; 4.02 0.73 21.71; 2.54 8.45 21.58; 1.44 7.08 21.44; -0.94 6.18 21.03; 3.53 3.12 20.85; 2.49 4.89 20.94; -1.25 8.71 20.33; 2.52 1.34 20.14; 1.06 3.09 20.10; 0.02 7.06 19.40; 1.10 8.83 19.30; 1.56 5.64 19.33; -0.92 4.87 18.61; 0.13 3.43 18.63; 3.97 2.12 18.26; 1.49 1.23 18.34; -1.53 7.42 17.99; 2.45 9.20 17.77; 1.37 3.75 17.37; 2.49 5.61 17.43; 0.92 6.93 17.36; 2.37 2.00 16.54; 3.69 3.09 15.34; 0.80 9.31 16.48; 0.69 0.97 15.92; 0.18 7.64 15.84; 2.62 5.71 15.43; 1.55 6.66 6.00; 2.49 7.80 8.02; 1.54 6.66 10.05; 2.49 7.82 12.08; 1.41 6.62 14.04; -0.95 6.66 6.00; -0.01 7.80 8.02; -0.97 6.66 10.05; -0.03 7.79 12.08; -1.08 6.65 14.11; 0.93 8.95 6.00; 4.37 0.94 8.02; 0.93 8.94 10.05; 4.41 0.96 12.04; 1.02 9.00 13.97; -1.58 8.95 6.00; 1.87 0.94 8.02; -1.57 8.95 10.05; 1.88 0.93 12.03; -1.48 9.02 14.21; 2.80 2.08 6.00; 3.74 3.23 8.02; 2.81 2.08 10.03; 3.75 3.25 11.98; 2.86 2.13 13.86; 0.30 2.08 6.00; 1.24 3.23 8.02; 0.31 2.09 10.02; 1.23 3.22 12.04; 0.38 2.11 14.18; 2.18 4.37 6.00; 3.12 5.52 8.02; 2.18 4.37 10.03; 3.08 5.51 12.06; 2.07 4.33 14.09; -0.33 4.37 6.00; 0.61 5.52 8.02; -0.32 4.38 10.02; 0.57 5.50 12.04; -0.36 4.37 14.08"}, "notes_on_the_results": {"warnings": ["At the interface, 3 O and 1 Ge of the film's atoms lost at least half of their bonds within it."]}, "run_times": ["structure search with the learned potential PET-MAD and D3 (136 atoms): 326 s on 16 vCPUs (Intel Xeon).", "r²SCAN+rVV10 relaxation of the stack in our DFT code (136 atoms): 2,618 s on 32 vCPUs (AMD EPYC).", "r²SCAN+rVV10 gating of the stack with frozen ions in our DFT code (136 atoms): 1,263 s on 32 vCPUs (AMD EPYC).", "r²SCAN+rVV10 gating of the stack with relaxed ions in our DFT code (136 atoms): 3,340 s on 60 vCPUs (AMD EPYC).", "r²SCAN+rVV10 dielectric response of the bulk crystal in our DFT code (12 atoms): 71 s on 16 vCPUs (AMD EPYC)."]}